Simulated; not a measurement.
{"material": "In₀.₁₂₅Al₀.₆₂₅Ga₀.₂₅N/In₀.₁₈₇₅Al₀.₈₁₂₅N on GaN(0001)", "family": "junctions of wurtzite nitrides and oxides", "design": {"substrate": "GaN", "face": "0001", "first": "In0.125Al0.625Ga0.25N", "second": "In0.1875Al0.8125N"}, "junction": "In₀.₁₂₅Al₀.₆₂₅Ga₀.₂₅N/In₀.₁₈₇₅Al₀.₈₁₂₅N on GaN(0001)", "substrate": "GaN", "face": "0001", "method": "VASP 6.6.1, with our DFT code for larger cells. Each layer is strained to the substrate's lattice and relaxed in r²SCAN+rVV10. Its band edges are HSE06's, plus the shift that spin–orbit coupling gives the valence edge in r²SCAN. A superlattice of the two, relaxed in r²SCAN, lines them up. An alloy's conduction edge is the centre of its lowest unfolded valley. For the second layer, our DFT code then relaxed the small cell and several random ones of 256 atoms in r²SCAN+rVV10, under the same strain, and calculated their levels in HSE06. The random cells' mean edges take the place of the small cell's. They are lined up with that cell by the mean potential at their atoms. The two programs' energies are matched at the small cell's highest filled and lowest empty levels, and our DFT code's unfolded weights are scaled to match VASP's in the small cell. The superlattice, the spin–orbit shift and the structures that are shown are the small cell's.", "check_against_measurements": {"summary": "Against ten measured wurtzite junctions, all with GaN or ZnO as one side, changes in the barrier for holes were worse than predicting none. That comes from ScAlN on GaN, which missed a second-hand value (Jin et al., 2020, as quoted by Lonergan et al., 2026) by 0.79 eV. Our DFT code gives the same barrier within 0.01, and the cause is unchecked. Scandium was left out of these rules after that was seen. The other nine missed by 0.07 on average, where their measured barriers average only 0.11 and none is over 0.25, so they miss the bar too. Of four barriers for electrons, two came out at about half the measured value, and one at over twice it. Larger barriers are unchecked, and the gaps weren't scored.", "properties": {"barrier for electrons": {"bar": "missed, with only four measured junctions against the six needed, which were 0.18 eV off on barriers that average 0.33", "least_change_taken_as_resolved": "0.35 eV"}, "barrier for holes": {"bar": "missed, with an error in a change of 0.25 eV, or 0.09 without one junction with scandium, where predicting no change has 0.17 and the bar is half of that", "least_change_taken_as_resolved": "0.35 eV"}}, "failed": {"barrier for holes, counting one junction with scandium, which was then left out of the family": "an error in a change of 0.25 eV, against a bar of 0.09 and 0.17 for predicting no change"}}, "limits": "The atoms are at rest and the interfaces abrupt. Each layer is taken as coherent and uniform, whether or not it could be grown so. This method's gaps are mostly too small, by up to about 0.3 eV in cubic III–V compounds, 0.5 in cubic II–VI ones and 0.9 in ZnO, so it can close a narrow gap that is really open. On this polar face the layers' polarisation gives them fields. The barriers are the steps at the interfaces, without those. In the second layer, the small cell lines indium up in a chain, which tends to lift and split its top valence levels. That is why the edges are from larger cells. The splitting and the structures that are shown, the superlattice's too, have the chain, and aren't the random alloy's. The random cells' standard errors are only from the scatter between them, and their edges aren't known to have converged with their size. In the second layer, the highest level of some random cells is a tail state with little of Γ's weight, and their band itself lies lower. The alloy of the first layer has only its small cell. An alloy's small cell can split its top valence bands without any strain, which lifts its valence edge. The small cell also mixes the valleys, so the conduction edge can lie 0.3 eV or more above the cell's lowest level, and is then uncertain by about 0.1. The line-up is the mean over two cuts of the alloy's cell, of which the first is shown. The check against measurements was made without the larger cells, so it doesn't test that step.", "definition": "A barrier is the step in energy that a carrier meets in passing from the first layer into the second, as the mean of the superlattice's two interfaces. For electrons it is the second layer's conduction edge less the first's, and for holes the first layer's valence edge less the second's.", "barriers_eV": {"HSE06": {"electrons": -0.058, "holes": 0.145}, "HSE06 with spin–orbit coupling": {"electrons": -0.058, "holes": 0.148}}, "alignment_as_calculated": "of type II, with electrons in the second layer and holes in the first, whose edges lie 3.76 eV apart, though its smaller barrier is near enough to zero for the method's error to change the type", "fields_along_0001_in_the_superlattices_layers_MV_per_cm": [-0.2, 0.0], "first_layer": {"material": "In0.125Al0.625Ga0.25N", "cell": "one special quasirandom structure of 32 atoms", "unstrained_a_by_Vegards_law_A": 3.177, "mean_strain_in_plane_percent": 0.16, "strain_along_growth_axis_percent": 0.13, "mean_tensile_stress_in_plane_GPa": 0.9, "mean_bond_lengths_A": {"Al–N": 1.907, "Ga–N": 1.953, "In–N": 2.095}, "band_gap_eV": {"HSE06": 3.817, "HSE06 with spin–orbit coupling": 3.817}, "HSE06_valleys_above_conduction_edge_eV": {"Γ": [0.0], "U": [1.69, 1.75, 1.69], "K": [2.22], "M": [2.5, 2.54, 2.47]}, "r2SCAN_splitting_of_top_two_valence_bands_by_strain_and_the_cells_low_symmetry_eV": 0.098, "structure_before_relaxing": {"cell_A": [[6.364, 0.0, 0.0], [-3.182, 5.511, 0.0], [0.0, 0.0, 10.222]], "symbols": ["In", "N", "Al", "N", "Al", "N", "Ga", "N", "Al", "N", "Al", "N", "Ga", "N", "Al", "N", "Ga", "N", "Al", "N", "Al", "N", "In", "N", "Al", "N", "Al", "N", "Ga", "N", "Al", "N"], "positions_A": [[0.0, 1.837, 1.278], [0.0, 1.837, 3.194], [1.591, 0.919, 3.833], [1.591, 0.919, 0.639], [0.0, 1.837, 6.389], [0.0, 1.837, 8.306], [1.591, 0.919, 8.945], [1.591, 0.919, 5.75], [-1.591, 4.593, 1.278], [-1.591, 4.593, 3.194], [0.0, 3.674, 3.833], [0.0, 3.674, 0.639], [-1.591, 4.593, 6.389], [-1.591, 4.593, 8.306], [0.0, 3.674, 8.945], [0.0, 3.674, 5.75], [3.182, 1.837, 1.278], [3.182, 1.837, 3.194], [4.773, 0.919, 3.833], [4.773, 0.919, 0.639], [3.182, 1.837, 6.389], [3.182, 1.837, 8.306], [4.773, 0.919, 8.945], [4.773, 0.919, 5.75], [1.591, 4.593, 1.278], [1.591, 4.593, 3.194], [3.182, 3.674, 3.833], [3.182, 3.674, 0.639], [1.591, 4.593, 6.389], [1.591, 4.593, 8.306], [3.182, 3.674, 8.945], [3.182, 3.674, 5.75]]}, "structure_after_relaxing": {"cell_A": [[6.364, 0.0, 0.0], [-3.182, 5.511, 0.0], [0.0, 0.0, 10.245]], "symbols": ["In", "N", "Al", "N", "Al", "N", "Ga", "N", "Al", "N", "Al", "N", "Ga", "N", "Al", "N", "Ga", "N", "Al", "N", "Al", "N", "In", "N", "Al", "N", "Al", "N", "Ga", "N", "Al", "N"], "positions_A": [[0.031, 1.86, 1.335], [-0.0, 1.828, 3.454], [1.598, 0.894, 3.884], [1.691, 0.83, 0.6], [0.014, 1.85, 6.331], [0.094, 1.943, 8.234], [1.607, 0.931, 8.895], [1.599, 0.934, 5.773], [-1.576, 4.593, 1.254], [-1.588, 4.59, 3.193], [-0.01, 3.686, 3.862], [0.008, 3.82, 0.58], [-1.601, 4.581, 6.391], [-1.6, 4.547, 8.353], [0.013, 3.689, 8.918], [-0.012, 3.657, 5.739], [3.166, 1.841, 1.328], [3.168, 1.829, 3.298], [4.756, 0.898, 3.88], [4.683, 0.83, 0.789], [3.166, 1.856, 6.341], [3.091, 1.956, 8.219], [4.762, 0.925, 8.925], [4.763, 0.946, 5.793], [1.579, 4.578, 1.31], [1.582, 4.574, 3.234], [3.184, 3.675, 3.81], [3.178, 3.714, 0.651], [1.598, 4.565, 6.359], [1.602, 4.447, 8.298], [3.171, 3.673, 8.951], [3.191, 3.644, 5.696]]}}, "second_layer": {"material": "In0.1875Al0.8125N", "cell": "one special quasirandom structure of 32 atoms, and 12 random cells of 256 for its edges", "unstrained_a_by_Vegards_law_A": 3.184, "mean_strain_in_plane_percent": -0.06, "strain_along_growth_axis_percent": 0.4, "mean_tensile_stress_in_plane_GPa": 0.3, "mean_bond_lengths_A": {"Al–N": 1.908, "In–N": 2.101}, "band_gap_eV": {"HSE06": 3.904, "HSE06 with spin–orbit coupling": 3.908}, "standard_errors_of_the_random_cells_mean_eV": {"valence_edge": 0.02, "conduction_edge": 0.005, "gap": 0.024}, "small_cells_HSE06_valleys_above_its_own_conduction_edge_eV": {"Γ": [0.0], "U": [1.66, 1.71, 1.66], "K": [2.11], "M": [2.46, 2.54, 2.46]}, "small_cells_r2SCAN_splitting_of_top_two_valence_bands_by_strain_and_its_low_symmetry_eV": 0.318, "small_cells_own_highest_level_above_the_valence_edge_eV": 0.244, "structure_before_relaxing": {"cell_A": [[6.364, 0.0, 0.0], [-3.182, 5.511, 0.0], [0.0, 0.0, 10.224]], "symbols": ["In", "N", "Al", "N", "Al", "N", "Al", "N", "Al", "N", "Al", "N", "Al", "N", "Al", "N", "In", "N", "Al", "N", "Al", "N", "Al", "N", "Al", "N", "In", "N", "Al", "N", "Al", "N"], "positions_A": [[0.0, 1.837, 1.278], [0.0, 1.837, 3.195], [1.591, 0.919, 3.834], [1.591, 0.919, 0.639], [0.0, 1.837, 6.39], [0.0, 1.837, 8.307], [1.591, 0.919, 8.946], [1.591, 0.919, 5.751], [-1.591, 4.593, 1.278], [-1.591, 4.593, 3.195], [0.0, 3.674, 3.834], [0.0, 3.674, 0.639], [-1.591, 4.593, 6.39], [-1.591, 4.593, 8.307], [0.0, 3.674, 8.946], [0.0, 3.674, 5.751], [3.182, 1.837, 1.278], [3.182, 1.837, 3.195], [4.773, 0.919, 3.834], [4.773, 0.919, 0.639], [3.182, 1.837, 6.39], [3.182, 1.837, 8.307], [4.773, 0.919, 8.946], [4.773, 0.919, 5.751], [1.591, 4.593, 1.278], [1.591, 4.593, 3.195], [3.182, 3.674, 3.834], [3.182, 3.674, 0.639], [1.591, 4.593, 6.39], [1.591, 4.593, 8.307], [3.182, 3.674, 8.946], [3.182, 3.674, 5.751]]}, "structure_after_relaxing": {"cell_A": [[6.364, 0.0, 0.0], [-3.182, 5.511, 0.0], [0.0, 0.0, 10.261]], "symbols": ["In", "N", "Al", "N", "Al", "N", "Al", "N", "Al", "N", "Al", "N", "Al", "N", "Al", "N", "In", "N", "Al", "N", "Al", "N", "Al", "N", "Al", "N", "In", "N", "Al", "N", "Al", "N"], "positions_A": [[-0.0, 1.834, 1.306], [-0.0, 1.836, 3.461], [1.603, 0.891, 3.937], [1.574, 0.777, 0.466], [-0.0, 1.843, 6.389], [-0.0, 1.852, 8.305], [1.583, 0.904, 8.876], [1.594, 0.895, 5.847], [-1.572, 4.61, 1.198], [-1.461, 4.681, 3.131], [0.0, 3.717, 3.866], [0.0, 3.8, 0.558], [-1.576, 4.587, 6.458], [-1.58, 4.581, 8.331], [0.0, 3.685, 8.922], [-0.0, 3.694, 5.791], [3.182, 1.816, 1.251], [3.182, 1.692, 3.383], [4.761, 0.891, 3.937], [4.79, 0.777, 0.466], [3.182, 1.82, 6.452], [3.182, 1.837, 8.354], [4.781, 0.904, 8.876], [4.77, 0.895, 5.847], [1.572, 4.61, 1.198], [1.461, 4.681, 3.131], [3.182, 3.719, 3.877], [3.182, 3.816, 0.589], [1.576, 4.587, 6.458], [1.58, 4.581, 8.331], [3.182, 3.694, 8.915], [3.182, 3.674, 6.004]]}}, "superlattice_before_relaxing": {"cell_A": [[6.364, 0.0, 0.0], [-3.182, 5.511, 0.0], [0.0, 0.0, 30.759]], "symbols": ["In", "N", "Al", "N", "Al", "N", "Ga", "N", "Al", "N", "Al", "N", "Ga", "N", "Al", "N", "Ga", "N", "Al", "N", "Al", "N", "In", "N", "Al", "N", "Al", "N", "Ga", "N", "Al", "N", "In", "N", "Al", "N", "Al", "N", "Al", "N", "Ga", "N", "Al", "N", "Al", "N", "Al", "N", "In", "N", "Al", "N", "Al", "N", "Al", "N", "Al", "N", "Al", "N", "Al", "N", "Al", "N", "In", "N", "Al", "N", "Al", "N", "Al", "N", "Al", "N", "In", "N", "Al", "N", "Al", "N", "In", "N", "Al", "N", "Al", "N", "Al", "N", "In", "N", "Al", "N", "Al", "N", "In", "N"], "positions_A": [[0.031, 1.86, 1.335], [-0.0, 1.828, 3.454], [1.598, 0.894, 3.884], [1.691, 0.83, 0.6], [0.014, 1.85, 6.331], [0.094, 1.943, 8.234], [1.607, 0.931, 8.895], [1.599, 0.934, 5.773], [-1.576, 4.593, 1.254], [-1.588, 4.59, 3.193], [-0.01, 3.686, 3.862], [0.008, 3.82, 0.58], [-1.601, 4.581, 6.391], [-1.6, 4.547, 8.353], [0.013, 3.689, 8.918], [-0.012, 3.657, 5.739], [3.166, 1.841, 1.328], [3.168, 1.829, 3.298], [4.756, 0.898, 3.88], [4.683, 0.83, 0.789], [3.166, 1.856, 6.341], [3.091, 1.956, 8.219], [4.762, 0.925, 8.925], [4.763, 0.946, 5.793], [1.579, 4.578, 1.31], [1.582, 4.574, 3.234], [3.184, 3.675, 3.81], [3.178, 3.714, 0.651], [1.598, 4.565, 6.359], [1.602, 4.447, 8.298], [3.171, 3.673, 8.951], [3.191, 3.644, 5.696], [0.031, 1.86, 11.58], [-0.0, 1.828, 13.699], [1.598, 0.894, 14.129], [1.691, 0.83, 10.845], [-1.576, 4.593, 11.499], [-1.588, 4.59, 13.438], [-0.01, 3.686, 14.107], [0.008, 3.82, 10.825], [3.166, 1.841, 11.573], [3.168, 1.829, 13.543], [4.756, 0.898, 14.125], [4.683, 0.83, 11.034], [1.579, 4.578, 11.555], [1.582, 4.574, 13.48], [3.184, 3.675, 14.056], [3.178, 3.714, 10.896], [-0.0, 1.834, 16.674], [-0.0, 1.836, 18.829], [1.603, 0.891, 19.304], [1.574, 0.777, 15.834], [0.0, 1.843, 21.756], [-0.0, 1.852, 23.673], [1.583, 0.904, 24.244], [1.594, 0.895, 21.214], [-1.572, 4.61, 16.566], [-1.461, 4.681, 18.499], [-0.0, 3.717, 19.234], [0.0, 3.8, 15.925], [-1.576, 4.587, 21.825], [-1.58, 4.581, 23.699], [0.0, 3.685, 24.29], [0.0, 3.694, 21.159], [3.182, 1.816, 16.619], [3.182, 1.692, 18.751], [4.761, 0.891, 19.304], [4.79, 0.777, 15.834], [3.182, 1.82, 21.82], [3.182, 1.837, 23.722], [4.781, 0.904, 24.244], [4.77, 0.895, 21.214], [1.572, 4.61, 16.566], [1.461, 4.681, 18.499], [3.182, 3.719, 19.245], [3.182, 3.816, 15.957], [1.576, 4.587, 21.825], [1.58, 4.581, 23.699], [3.182, 3.694, 24.283], [3.182, 3.674, 21.372], [-0.0, 1.834, 26.934], [-0.0, 1.836, 29.09], [1.603, 0.891, 29.565], [1.574, 0.777, 26.095], [-1.572, 4.61, 26.826], [-1.461, 4.681, 28.759], [-0.0, 3.717, 29.495], [0.0, 3.8, 26.186], [3.182, 1.816, 26.88], [3.182, 1.692, 29.012], [4.761, 0.891, 29.565], [4.79, 0.777, 26.095], [1.572, 4.61, 26.826], [1.461, 4.681, 28.759], [3.182, 3.719, 29.506], [3.182, 3.816, 26.217]]}, "superlattice_after_relaxing": {"cell_A": [[6.364, 0.0, 0.0], [-3.182, 5.511, 0.0], [0.0, 0.0, 30.759]], "symbols": ["In", "N", "Al", "N", "Al", "N", "Ga", "N", "Al", "N", "Al", "N", "Ga", "N", "Al", "N", "Ga", "N", "Al", "N", "Al", "N", "In", "N", "Al", "N", "Al", "N", "Ga", "N", "Al", "N", "In", "N", "Al", "N", "Al", "N", "Al", "N", "Ga", "N", "Al", "N", "Al", "N", "Al", "N", "In", "N", "Al", "N", "Al", "N", "Al", "N", "Al", "N", "Al", "N", "Al", "N", "Al", "N", "In", "N", "Al", "N", "Al", "N", "Al", "N", "Al", "N", "In", "N", "Al", "N", "Al", "N", "In", "N", "Al", "N", "Al", "N", "Al", "N", "In", "N", "Al", "N", "Al", "N", "In", "N"], "positions_A": [[-0.0, 1.838, 1.287], [0.0, 1.828, 3.427], [1.601, 0.901, 3.894], [1.681, 0.788, 0.626], [0.021, 1.853, 6.347], [0.098, 1.948, 8.239], [1.613, 0.937, 8.889], [1.6, 0.944, 5.776], [-1.561, 4.591, 1.357], [-1.569, 4.596, 3.255], [-0.002, 3.682, 3.881], [0.001, 3.833, 0.616], [-1.6, 4.585, 6.378], [-1.598, 4.556, 8.338], [0.015, 3.7, 8.898], [-0.004, 3.652, 5.749], [3.183, 1.779, 1.338], [3.185, 1.809, 3.305], [4.766, 0.906, 3.911], [4.682, 0.787, 0.626], [3.169, 1.861, 6.34], [3.094, 1.963, 8.212], [4.762, 0.933, 8.921], [4.772, 0.954, 5.809], [1.562, 4.592, 1.362], [1.572, 4.598, 3.266], [3.187, 3.672, 3.798], [3.181, 3.705, 0.905], [1.605, 4.567, 6.355], [1.606, 4.457, 8.289], [3.175, 3.681, 8.932], [3.192, 3.643, 5.688], [0.036, 1.888, 11.551], [0.002, 1.855, 13.667], [1.593, 0.887, 14.059], [1.698, 0.844, 10.838], [-1.576, 4.6, 11.469], [-1.591, 4.584, 13.394], [-0.006, 3.711, 14.085], [0.01, 3.839, 10.792], [3.169, 1.869, 11.56], [3.167, 1.858, 13.532], [4.762, 0.885, 14.032], [4.685, 0.846, 11.032], [1.585, 4.582, 11.519], [1.586, 4.563, 13.425], [3.181, 3.708, 14.062], [3.182, 3.727, 10.863], [-0.007, 1.825, 16.67], [-0.003, 1.827, 18.837], [1.597, 0.886, 19.323], [1.588, 0.753, 15.896], [-0.002, 1.838, 21.766], [-0.002, 1.85, 23.672], [1.58, 0.902, 24.24], [1.59, 0.892, 21.226], [-1.574, 4.601, 16.628], [-1.465, 4.669, 18.542], [-0.002, 3.703, 19.258], [-0.007, 3.812, 15.973], [-1.577, 4.583, 21.831], [-1.579, 4.581, 23.697], [-0.002, 3.683, 24.283], [-0.002, 3.687, 21.173], [3.181, 1.821, 16.657], [3.179, 1.685, 18.78], [4.761, 0.886, 19.323], [4.767, 0.755, 15.877], [3.18, 1.814, 21.827], [3.18, 1.834, 23.721], [4.78, 0.902, 24.24], [4.769, 0.891, 21.226], [1.566, 4.603, 16.616], [1.458, 4.671, 18.534], [3.177, 3.71, 19.273], [3.182, 3.823, 15.992], [1.573, 4.583, 21.833], [1.576, 4.581, 23.698], [3.18, 3.694, 24.267], [3.179, 3.669, 21.391], [-0.001, 1.837, 26.929], [-0.001, 1.838, 29.09], [1.62, 0.875, 29.509], [1.569, 0.779, 26.086], [-1.578, 4.607, 26.799], [-1.472, 4.668, 28.719], [-0.0, 3.739, 29.462], [-0.002, 3.798, 26.171], [3.18, 1.828, 26.845], [3.181, 1.708, 28.967], [4.744, 0.875, 29.509], [4.792, 0.779, 26.086], [1.575, 4.607, 26.798], [1.47, 4.668, 28.718], [3.181, 3.721, 29.517], [3.181, 3.821, 26.186]]}, "run_times": ["r²SCAN+rVV10 relaxation of the 32-atom cell in our DFT code (32 atoms): 11 s on 16 vCPUs (AMD EPYC).", "HSE06 levels of the 32-atom cell in our DFT code (32 atoms): 21 s on 16 vCPUs (AMD EPYC).", "r²SCAN+rVV10 relaxation of a random cell of 256 atoms in our DFT code, 12 runs (256 atoms): 112 to 418 s each on 32 vCPUs (AMD EPYC, Intel Xeon).", "HSE06 levels of a random cell of 256 atoms in our DFT code, 12 runs (256 atoms): 11 to 21 s each on one H200."]}